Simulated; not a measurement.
{"formula": "Ta2Ni21B6", "space_group": "Fm-3m", "property": "Bader charges", "method": {"name": "r²SCAN, with Bader's analysis of the density", "program": "our DFT code", "known_error": "In our tests on over 100 crystals, our DFT code's and VASP's mean charges of an element differed by 0.01 e in the median, and by about 0.3 e at most, in perchlorates, where our DFT code's match a calculation with all the electrons."}, "notes": ["Sites are numbered by element in the order of the structure's list, and are given only where an element's atoms differ by 0.05 e or more.", "A Bader charge is not an oxidation state: in a salt it's usually smaller, and in an alloy it also counts how the atoms share the space.", "Our own script averages the atoms' charges, and gives any maximum of the density on a bond between two like atoms of a non-metal or metalloid to those atoms.", "Electrons between the atoms, as in an electride, count as an atom's unless the density has a maximum there.", "The values leave out spin–orbit coupling."], "values": {"mean_charges_e": {"Ta": 1.46, "Ni": -0.06, "B": -0.28}, "charges_of_unlike_sites_e": {"Ni1": 0.18, "Ni2": -0.07, "Ni3": -0.07}, "mean_basin_volumes_Å3": {"Ta": 12.9, "Ni": 10.2, "B": 7.1}}, "structure": {"cell": {"a": 10.424}, "sites": [["Ta", "8c", 0.25, 0.25, 0.25], ["Ni", "4a", 0, 0, 0], ["Ni", "32f", 0.3841, 0.3841, 0.3841], ["Ni", "48h", 0, 0.1703, 0.1703], ["B", "24e", 0.2679, 0, 0]], "relaxed_in": "r²SCAN", "starting_structure": "a calculated one from the Materials Project"}, "ground_state": {"method": "r²SCAN", "program": "our DFT code", "energy_above_hull_meV_per_atom": 0, "magnetic_order": "none"}, "run_times": {"this_property": ["Our DFT code, r²SCAN single point with Bader charges (29 atoms, 7×7×7 k-mesh): 28 s on 16 vCPUs (AMD EPYC)."]}}